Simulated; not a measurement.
{"material": "amorphous SiO₂/largely crystalline HfO₂ with an oxide layer of 50% Nb and 50% Zr, at 10.9×10¹⁴ cations/cm²", "family": "thinner and thicker dipole layers between amorphous silica and largely crystalline hafnia", "design": {"dopant": "Zr", "codopant": "Nb", "share": 50, "cations": 12}, "added_cations_1e14_per_cm2": {"Nb": 5.44, "Zr": 5.44}, "method": "Learned potentials made this structure. NEP89 quenched the two films, and PET-MAD relaxed them, and then, with every mass set to 25 u, melted the middle of the stack at 5000 K, held it at 3200 K for 4.5 ps, cooled it to 1400 K in 9 ps and then to 100 K, and relaxed it. r²SCAN at 500 eV (PAW, Γ point, dipole correction) then relaxed it for up to 12 steps, towards 0.12 eV/Å. Atoms tagged 0 stayed where the potentials put them, and those tagged 2 moved as one body. The undoped stacks' and crystalline oxides' values were calculated beforehand in the DFT code, with the same PAW files. A threshold shift is the vacuum step of a blank, which is the same stack with a layer of HfO₂, less this stack's. The blank's layer has as many cations as this one. What HSE06 adds to the blank is taken from a blank with eight. No cell was tested for whether bonds still join the silica to the hafnia.", "check_against_measurements": "At this dose the method failed its check. With La, Al and Y, mean shifts from the blank were 0.37 V off, where predicting no shift gives 0.29, though the three came out in the measured order. From the stack with no layer, which wasn't the check's zero, they were 0.20 V off. The measured values were interpolated or scaled from other doses, and the other elements and quantities are unchecked at this one. No measured shift was compared for Nb. No measured shift was compared for Zr.", "limits": "There is no silicon channel, gate metal or fixed charge, and the layer was put at the interface by hand. The potentials have no explicit long-range electrostatics. PET-MAD's energies favour large dipoles more than r²SCAN's do, so it probably exaggerates differences between layers. The slab's free faces can set its gap. The melt's height is fixed by an assumed volume for each oxide, which the added thickness mostly repeats.", "note": "This is one small glass. Its step scatters from glass to glass by 0.6 to 1.2 V, depending on the layer, so only the mean of many is a prediction. A state's shares are as the DFT code divides it among the atoms, and another division would give other shares.", "zero_of_the_shifts": "The blank only adds HfO₂ to HfO₂, which should shift nothing, yet its vacuum step lies 0.41 ± 0.05 V from that of the stack with no layer, for an unknown cause. So the zero of these shifts is unsure by about that much, and those from the blank were mostly more negative than the measured ones. This layer's mean shift is negative from the blank and positive from the stack with no layer, so the calculation doesn't show which way it moves a threshold.", "threshold_shift_of_all_cells_V": {"mean": -0.252, "standard_error": 0.07, "cells": 127, "mean_from_the_stack_with_no_layer": 0.148}, "r2SCAN": {"vacuum_step_hafnia_less_silica_eV": -2.426, "slab_gap_eV": 3.544, "highest_filled_state_shares": {"Si": 0.02, "O": 0.96, "Hf": 0.01, "Zr": 0.01, "Nb": 0.01}, "lowest_empty_state_shares": {"Si": 0.01, "O": 0.31, "Hf": 0.01, "Zr": 0.03, "Nb": 0.64}, "threshold_shift_V": 0.491, "largest_force_left_eV_per_angstrom": 0.089, "dopants": {"Nb": {"effective_coordination_number": 4.74, "oxygen_bond_angstrom": 1.915, "share_of_its_oxygens_on_Si": 0.46, "share_of_its_oxygens_on_Hf": 0.27}, "Zr": {"effective_coordination_number": 5.12, "oxygen_bond_angstrom": 2.075, "share_of_its_oxygens_on_Si": 0.27, "share_of_its_oxygens_on_Hf": 0.38}}, "Si_O_Si_bridges": 38, "oxygens_on_one_Si": 20, "O_O_bonds": 0}, "structure_from_the_learned_potentials": {"cell_angstrom": [10.5, 10.5, 31.0], "elements": "Si O Si Si Si O O Si O O Si O O O O O Si O Si O O O O Si O Si Si O O O O Si O O O Si Si Si O O O Si Si Si Si O Si O O O O O O Si O O Si O O O O O O O O O Si O O Si O O Hf Hf O O O O Hf O Hf O O O O O O O Hf O O O O Hf Hf O O O Hf Hf O O Hf Hf O O O Hf O O O O O O O Hf Hf O Hf O O O O O O O O Hf O Hf O Hf Hf O O Hf O Hf O Hf O Hf Hf O O O O Zr O O O O Zr O O O O Zr Nb O O O Nb Zr Nb O O O Nb O O O Nb Zr O O O O O Zr O Nb O", "tags": "000101000001100001110101011000110100001110110110101011000011010011101011212221211122111211212222122122212211221122212211112211121211211221221111111111111111111111111111111111111111111", "positions_angstrom": [[4.517, 4.554, 6.2], [3.075, 4.313, 6.893], [4.161, 9.939, 6.217], [3.541, 10.195, 13.814], [8.043, 7.101, 6.283], [4.336, 0.589, 10.225], [4.951, 3.144, 5.544], [3.866, 0.668, 8.698], [1.1, 3.578, 8.56], [8.564, 9.489, 8.649], [5.426, 1.963, 6.56], [9.443, 8.855, 10.937], [7.75, 0.282, 10.935], [9.339, 2.092, 8.288], [1.422, 2.11, 6.453], [8.844, 5.83, 5.686], [1.598, 0.598, 7.033], [0.122, 1.843, 14.192], [4.494, 1.579, 11.488], [6.009, 1.871, 11.902], [9.036, 8.365, 6.345], [3.948, 3.911, 13.56], [6.899, 2.22, 7.126], [2.33, 6.468, 14.773], [2.257, 0.732, 8.512], [5.666, 7.376, 10.771], [8.116, 9.379, 10.196], [7.51, 6.721, 7.78], [4.508, 1.939, 7.914], [8.569, 0.456, 6.391], [1.425, 8.896, 11.47], [0.051, 9.695, 11.77], [5.689, 4.797, 7.307], [6.541, 4.385, 13.981], [2.621, 10.382, 5.998], [6.006, 6.187, 8.079], [9.541, 4.578, 6.402], [8.461, 1.982, 6.907], [4.143, 7.864, 10.716], [5.829, 6.14, 9.694], [6.827, 8.431, 10.359], [9.264, 9.726, 7.181], [3.098, 3.988, 12.151], [5.134, 4.004, 14.648], [1.624, 3.633, 7.007], [9.87, 3.476, 10.501], [7.596, 0.618, 15.169], [5.227, 0.574, 5.746], [5.908, 7.028, 12.393], [0.638, 4.596, 6.142], [2.824, 5.439, 11.541], [5.017, 7.252, 7.358], [8.882, 10.194, 15.648], [5.1, 7.466, 13.733], [9.304, 4.631, 8.035], [4.519, 5.859, 5.209], [5.155, 7.275, 5.732], [0.322, 10.137, 7.226], [5.432, 5.084, 20.144], [4.098, 10.34, 15.31], [6.736, 7.377, 5.348], [10.013, 9.566, 13.335], [4.384, 8.617, 5.311], [4.37, 9.854, 7.857], [8.908, 4.919, 15.962], [8.43, 2.264, 12.652], [7.375, 1.117, 12.26], [8.979, 3.137, 5.885], [8.036, 2.134, 15.384], [10.008, 3.449, 8.92], [3.864, 3.006, 11.109], [1.413, 6.908, 13.559], [3.714, 2.917, 24.271], [1.954, 6.425, 21.636], [8.957, 1.506, 23.786], [3.716, 1.545, 25.745], [1.967, 4.035, 23.969], [0.112, 0.126, 21.781], [0.215, 2.92, 24.266], [5.381, 10.321, 20.088], [5.511, 1.211, 21.639], [0.299, 7.876, 22.083], [5.463, 1.506, 23.785], [3.712, 6.805, 25.716], [1.986, 4.967, 20.04], [7.43, 0.117, 21.473], [1.686, 3.209, 12.357], [1.969, 9.292, 23.957], [5.493, 6.462, 21.668], [3.054, 9.647, 17.935], [7.215, 4.366, 25.789], [3.717, 6.704, 18.016], [3.711, 4.363, 25.791], [0.218, 8.175, 24.237], [5.463, 5.513, 25.355], [8.963, 4.032, 23.974], [5.41, 7.821, 20.184], [3.72, 9.601, 25.775], [8.967, 0.25, 25.363], [0.342, 9.113, 20.411], [5.462, 4.033, 23.979], [0.217, 4.365, 25.784], [7.217, 8.172, 24.241], [3.752, 3.937, 20.441], [0.214, 6.805, 25.709], [5.46, 6.76, 23.763], [3.61, 2.647, 22.07], [8.925, 6.584, 21.594], [5.472, 9.29, 23.96], [1.967, 6.765, 23.759], [1.964, 10.116, 14.056], [5.433, 2.604, 20.242], [7.212, 1.547, 25.746], [0.219, 9.603, 25.775], [0.216, 1.546, 25.736], [9.0, 1.386, 21.708], [3.719, 8.172, 24.239], [7.212, 6.805, 25.718], [7.147, 3.889, 20.332], [2.099, 7.792, 20.1], [4.615, 1.393, 17.931], [7.185, 6.266, 17.876], [8.959, 6.761, 23.76], [7.221, 9.602, 25.78], [7.187, 2.624, 22.123], [3.692, 5.368, 21.918], [0.268, 2.661, 22.099], [1.966, 5.513, 25.348], [0.136, 5.395, 21.737], [7.212, 2.919, 24.272], [9.002, 8.134, 20.214], [7.051, 9.065, 20.196], [8.964, 5.513, 25.35], [2.374, 7.722, 15.86], [7.279, 5.347, 21.821], [5.47, 0.251, 25.364], [1.97, 1.509, 23.784], [8.377, 3.804, 14.417], [8.967, 9.29, 23.958], [1.97, 0.251, 25.361], [3.748, 0.118, 21.981], [1.959, 1.28, 21.689], [3.77, 9.148, 20.548], [7.192, 7.891, 22.054], [5.192, 2.598, 15.512], [4.131, 8.77, 13.252], [0.006, 4.046, 18.226], [9.175, 5.776, 17.668], [0.582, 10.489, 16.59], [9.847, 4.229, 13.17], [10.19, 0.322, 19.081], [3.77, 3.943, 18.286], [2.606, 7.397, 11.942], [5.528, 8.682, 17.652], [3.817, 0.868, 12.781], [6.489, 0.255, 16.258], [0.146, 0.818, 11.559], [1.569, 0.758, 18.281], [2.165, 7.681, 17.737], [7.162, 0.238, 13.642], [0.896, 6.299, 17.719], [7.859, 9.795, 18.487], [5.231, 3.114, 17.379], [5.591, 6.759, 16.978], [0.278, 0.144, 14.675], [6.81, 3.503, 18.184], [2.084, 10.339, 20.188], [1.887, 2.328, 17.123], [4.845, 10.246, 17.008], [2.091, 5.096, 15.592], [9.216, 7.782, 17.059], [1.824, 2.374, 19.941], [10.396, 2.733, 12.178], [1.854, 4.28, 17.416], [5.896, 7.58, 15.104], [8.878, 5.284, 19.835], [3.708, 7.89, 22.131], [0.605, 8.762, 18.39], [8.892, 2.699, 20.217], [0.128, 3.912, 20.277], [5.022, 4.903, 16.074], [9.408, 9.532, 17.514], [3.826, 6.459, 13.995]]}, "structure_after_r2SCAN": {"cell_angstrom": [10.5, 10.5, 31.0], "elements": "Si O Si Si Si O O Si O O Si O O O O O Si O Si O O O O Si O Si Si O O O O Si O O O Si Si Si O O O Si Si Si Si O Si O O O O O O Si O O Si O O O O O O O O O Si O O Si O O Hf Hf O O O O Hf O Hf O O O O O O O Hf O O O O Hf Hf O O O Hf Hf O O Hf Hf O O O Hf O O O O O O O Hf Hf O Hf O O O O O O O O Hf O Hf O Hf Hf O O Hf O Hf O Hf O Hf Hf O O O O Zr O O O O Zr O O O O Zr Nb O O O Nb Zr Nb O O O Nb O O O Nb Zr O O O O O Zr O Nb O", "tags": "000101000001100001110101011000110100001110110110101011000011010011101011212221211122111211212222122122212211221122212211112211121211211221221111111111111111111111111111111111111111111", "positions_angstrom": [[4.517, 4.554, 6.2], [3.075, 4.313, 6.893], [4.161, 9.939, 6.217], [3.632, 10.218, 13.756], [8.043, 7.101, 6.283], [4.352, 0.58, 10.221], [4.951, 3.144, 5.544], [3.866, 0.668, 8.698], [1.1, 3.578, 8.56], [8.564, 9.489, 8.649], [5.426, 1.963, 6.56], [9.406, 8.793, 10.947], [7.797, 0.271, 10.946], [9.339, 2.092, 8.288], [1.422, 2.11, 6.453], [8.844, 5.83, 5.686], [1.598, 0.598, 7.033], [0.105, 1.828, 14.155], [4.578, 1.615, 11.434], [6.099, 1.953, 11.772], [9.036, 8.365, 6.345], [3.974, 3.937, 13.484], [6.899, 2.22, 7.126], [2.353, 6.497, 14.692], [2.257, 0.732, 8.512], [5.676, 7.375, 10.74], [8.114, 9.37, 10.187], [7.51, 6.721, 7.78], [4.508, 1.939, 7.914], [8.569, 0.456, 6.391], [1.414, 8.891, 11.36], [0.033, 9.641, 11.745], [5.689, 4.797, 7.307], [6.568, 4.424, 13.921], [2.621, 10.382, 5.998], [6.006, 6.187, 8.079], [9.541, 4.578, 6.402], [8.461, 1.982, 6.907], [4.152, 7.864, 10.685], [5.836, 6.127, 9.693], [6.796, 8.463, 10.328], [9.264, 9.726, 7.181], [3.122, 3.967, 12.081], [5.157, 4.015, 14.57], [1.624, 3.633, 7.007], [9.883, 3.469, 10.502], [7.623, 0.724, 15.145], [5.227, 0.574, 5.746], [5.926, 7.018, 12.349], [0.638, 4.596, 6.142], [2.803, 5.412, 11.481], [5.017, 7.252, 7.358], [8.938, 10.328, 15.593], [5.115, 7.472, 13.675], [9.304, 4.631, 8.035], [4.519, 5.859, 5.209], [5.155, 7.275, 5.732], [0.322, 10.137, 7.226], [5.43, 5.087, 20.061], [4.112, 10.284, 15.295], [6.736, 7.377, 5.348], [10.073, 9.458, 13.33], [4.384, 8.617, 5.311], [4.37, 9.854, 7.857], [8.935, 4.978, 15.877], [8.463, 2.315, 12.63], [7.416, 1.166, 12.223], [8.979, 3.137, 5.885], [8.023, 2.247, 15.374], [10.008, 3.449, 8.92], [3.925, 3.026, 11.035], [1.442, 6.953, 13.478], [3.709, 2.915, 24.168], [1.959, 6.429, 21.532], [8.952, 1.504, 23.682], [3.711, 1.542, 25.642], [1.962, 4.032, 23.866], [0.082, 0.143, 21.648], [0.21, 2.918, 24.163], [5.388, 10.329, 19.956], [5.519, 1.206, 21.521], [0.314, 7.887, 21.982], [5.458, 1.504, 23.682], [3.707, 6.802, 25.613], [1.988, 4.983, 19.946], [7.434, 0.126, 21.344], [1.756, 3.114, 12.297], [1.964, 9.289, 23.854], [5.486, 6.47, 21.568], [3.113, 9.596, 17.935], [7.21, 4.363, 25.686], [3.712, 6.694, 17.897], [3.706, 4.36, 25.688], [0.213, 8.172, 24.134], [5.458, 5.51, 25.252], [8.958, 4.029, 23.871], [5.409, 7.821, 20.091], [3.716, 9.598, 25.672], [8.963, 0.248, 25.26], [0.347, 9.114, 20.314], [5.458, 4.03, 23.876], [0.212, 4.363, 25.681], [7.212, 8.169, 24.138], [3.752, 3.942, 20.352], [0.209, 6.802, 25.606], [5.455, 6.757, 23.66], [3.596, 2.652, 21.975], [8.922, 6.583, 21.495], [5.467, 9.287, 23.857], [1.962, 6.762, 23.656], [2.042, 10.208, 13.882], [5.424, 2.6, 20.141], [7.207, 1.544, 25.643], [0.214, 9.6, 25.672], [0.212, 1.544, 25.633], [8.985, 1.405, 21.612], [3.714, 8.17, 24.136], [7.207, 6.803, 25.614], [7.147, 3.906, 20.231], [2.101, 7.791, 19.997], [4.508, 1.393, 17.838], [7.198, 6.278, 17.823], [8.954, 6.759, 23.657], [7.216, 9.599, 25.677], [7.181, 2.632, 22.02], [3.69, 5.371, 21.829], [0.26, 2.669, 22.0], [1.961, 5.51, 25.245], [0.136, 5.404, 21.645], [7.207, 2.916, 24.169], [9.004, 8.132, 20.128], [7.053, 9.065, 20.07], [8.959, 5.51, 25.247], [2.385, 7.756, 15.774], [7.276, 5.353, 21.73], [5.465, 0.248, 25.261], [1.966, 1.506, 23.68], [8.419, 3.856, 14.33], [8.962, 9.287, 23.855], [1.965, 0.248, 25.258], [3.759, 0.124, 21.858], [1.955, 1.29, 21.583], [3.771, 9.16, 20.418], [7.186, 7.9, 21.952], [5.194, 2.598, 15.416], [4.19, 8.788, 13.196], [0.012, 4.085, 18.146], [9.188, 5.816, 17.577], [0.723, 10.396, 16.475], [9.967, 4.223, 13.153], [10.255, 0.363, 18.912], [3.781, 3.952, 18.196], [2.578, 7.379, 11.825], [5.585, 8.675, 17.62], [4.021, 0.92, 12.793], [6.523, 0.324, 16.245], [0.099, 0.768, 11.564], [1.626, 0.784, 18.169], [2.17, 7.702, 17.646], [7.169, 0.329, 13.628], [0.899, 6.317, 17.599], [7.912, 9.825, 18.413], [5.221, 3.1, 17.287], [5.606, 6.756, 16.906], [0.351, 0.122, 14.587], [6.793, 3.505, 18.089], [2.071, 10.347, 20.107], [1.87, 2.377, 17.028], [4.895, 10.241, 16.97], [2.112, 5.124, 15.504], [9.214, 7.826, 16.938], [1.835, 2.393, 19.852], [10.444, 2.706, 12.155], [1.867, 4.33, 17.332], [5.908, 7.591, 15.052], [8.877, 5.289, 19.76], [3.698, 7.9, 22.023], [0.588, 8.741, 18.316], [8.89, 2.704, 20.111], [0.12, 3.926, 20.18], [5.032, 4.89, 16.01], [9.448, 9.564, 17.405], [3.851, 6.468, 13.948]]}, "run_times": ["melt and quench of 2 cells with the learned potential PET-MAD, 64 runs (183 atoms): 2,606 to 5,944 s each on 4 vCPUs (AMD EPYC, Intel Xeon).", "r²SCAN relaxation, 127 runs (183 atoms): 111 to 763 s each on 16 vCPUs (AMD EPYC, Intel Xeon).", "HSE06 single point, 4 runs (183 atoms): 611 to 882 s each on 16 vCPUs (AMD EPYC, Intel Xeon)."]}